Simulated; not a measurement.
{"formula": "Li2BaBr4", "space_group": "I-42d", "property": "effective masses", "method": {"name": "r²SCAN+rVV10 without spin–orbit coupling or phonons, as the bare bands' conductivity masses, averaged over each edge's carriers at 300 K", "program": "The DFT code and BoltzTraP2 26.3.1", "known_error": "We have no test on bands as narrow as its holes', whose masses depend strongly on the functional, and whose real carriers often hop as small polarons, while in our tests the electrons' masses of 12 semiconductors were 8% off HSE06's."}, "notes": ["A carrier's mass is the harmonic mean over directions.", "The distance to the next band is the least at one k-point, among the states within 0.1 eV of the edge.", "The remaining notes are on the crystal's structure and ground state.", "The gap of a halide in r²SCAN+rVV10 is typically 25 to 35% too narrow, by our tests."], "structure": {"cell": {"a": 10.044, "c": 8.207}, "sites": [["Li", "8d", 0.4385, 0.25, 0.125], ["Ba", "4a", 0, 0, 0], ["Br", "16e", 0.0375, 0.6926, 0.9069]], "relaxed_in": "r²SCAN+rVV10", "starting_structure": "a calculated one from the Alexandria database"}, "values": {"electron_mass_mₑ": 0.39, "electron_masses_by_direction_mₑ": {"in the ab plane": 0.39, "along c": 0.38}, "electron_density_of_states_mass_mₑ": 0.38, "effective_density_of_conduction_states_at_300_K_per_cm3": 5.8e+18, "conduction_bottom_at": "Γ", "distance_to_the_next_conduction_band_eV": 0.48, "hole_mass_mₑ": 3.6, "hole_masses_by_direction_mₑ": {"in the ab plane": 6.6, "along c": 1.9}, "hole_density_of_states_mass_mₑ": 3.8, "effective_density_of_valence_states_at_300_K_per_cm3": 1.8e+20, "valence_top_at": "Γ", "distance_to_the_next_valence_band_eV": 0.03}, "ground_state": {"method": "r²SCAN+rVV10", "program": "dft", "energy_above_hull_meV_per_atom": 54, "magnetic_order": "none"}, "run_times": {"this_property": ["r²SCAN+rVV10 single point with band energies, 2 runs (14 atoms, 3×3×3 k-mesh): 21 s (bands at 21 k-points) and 24 s (bands at 18 k-points) on 4 vCPUs (Intel Xeon).", "r²SCAN+rVV10 single point with band energies, 4 runs (14 atoms, 3×3×3 k-mesh): from 12 s (bands at 85 k-points) to 49 s (bands at 320 k-points) on 16 vCPUs, summing to 2.1 min.", "BoltzTraP2, band interpolation and Boltzmann transport (14 atoms, 6 bands, 200 irreducible k-points): 8 s on 4 vCPUs (AMD EPYC).", "Together these used 37 vCPU-minutes."]}}